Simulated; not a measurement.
{"formula": "Ca5SnS6", "space_group": "C2/m", "property": "electric field gradients and quadrupole couplings", "method": {"name": "r²SCAN", "program": "dft", "known_error": "In our tests on 74 crystals, 83 quadrupole couplings of various elements lay typically 10% from the measured ones, and within 25% four times in five, though small ones can be far off."}, "notes": ["The gradients are for atoms at rest. Vzz is the tensor's principal value of largest size. A coupling is the size of eQVzz/h, for the isotope's tabulated quadrupole moment Q (Stone, IAEA, INDC(NDS)-0833, 2021). A site's number counts its element's sites in the structure's order.", "Spin–orbit coupling is left out, which can move the gradients at and beside Sn. In our tests it moved some heavy elements' by next to nothing, and Bi's in Bi₂Se₃ by over half.", "The remaining notes are on the crystal's structure and ground state.", "The gap in r²SCAN is typically 20 to 30% too narrow, by our tests."], "values": {"sites": {"Ca1": {"Vzz_1e21_V_per_m2": -0.5, "asymmetry": 0.8, "isotope": "43Ca", "quadrupole_coupling_size_MHz": 0.496, "highest_NQR_line_MHz": 0.099}, "Ca2": {"Vzz_1e21_V_per_m2": 0.3, "asymmetry": 0.26, "isotope": "43Ca", "quadrupole_coupling_size_MHz": 0.299, "highest_NQR_line_MHz": 0.064}, "Ca3": {"Vzz_1e21_V_per_m2": -0.176, "asymmetry": 0.24, "isotope": "43Ca", "quadrupole_coupling_size_MHz": 0.174, "highest_NQR_line_MHz": 0.037}, "Sn": {"Vzz_1e21_V_per_m2": 0.41, "asymmetry": 0.01}, "S1": {"Vzz_1e21_V_per_m2": 2.72, "asymmetry": 0.13, "Vzz_axis": "along its bonds to Ca and Sn", "isotope": "33S", "quadrupole_coupling_size_MHz": 4.57, "highest_NQR_line_MHz": 2.29}, "S2": {"Vzz_1e21_V_per_m2": 2.82, "asymmetry": 0.06, "Vzz_axis": "along its bonds to Ca and Sn", "isotope": "33S", "quadrupole_coupling_size_MHz": 4.72, "highest_NQR_line_MHz": 2.36}}}, "structure": {"cell": {"a": 7.02, "b": 12.158, "c": 7.015, "beta": 109.49}, "sites": [["Ca", "2a", 0, 0, 0], ["Ca", "4g", 0, 0.3351, 0], ["Ca", "4h", 0, 0.1672, 0.5], ["Sn", "2d", 0, 0.5, 0.5], ["S", "4i", 0.2454, 0, 0.7534], ["S", "8j", 0.2462, 0.1694, 0.247]], "relaxed_in": "r²SCAN", "starting_structure": "a calculated one from the Alexandria database"}, "ground_state": {"method": "r²SCAN", "program": "dft", "energy_above_hull_meV_per_atom": 33, "magnetic_order": "none"}, "notes_on_the_results": {"notes": ["By Löwdin's projections, S1's p orbital along the axis of Vzz holds 1.58 electrons, and the two across it 1.68 each on average; S2's p orbital along the axis of Vzz holds 1.58 electrons, and the two across it 1.68 each on average. These counts move charge from anions to cations, so they compare only between sites with like neighbours, and to about 0.03 electron. In our tests an imbalance of under 0.2 electron followed the gradient poorly."]}, "run_times": {"this_property": ["r²SCAN single point with electric field gradients (12 atoms, 135 k-points): 19 s on 4 vCPUs (AMD EPYC).", "r²SCAN single point (12 atoms, 135 k-points): 32 s on 4 vCPUs (AMD EPYC).", "Together these used 3.4 vCPU-minutes."]}}